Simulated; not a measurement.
{"formula": "Zn3Ga4Al2", "space_group": "P3m1", "property": "electric field gradients and quadrupole couplings", "method": {"name": "r²SCAN", "program": "dft", "known_error": "In our tests on 74 crystals, 83 quadrupole couplings of various elements lay typically 10% from the measured ones, and within 25% four times in five, though small ones can be far off."}, "notes": ["The gradients are for atoms at rest. Vzz is the tensor's principal value of largest size. A coupling is the size of eQVzz/h, for the isotope's tabulated quadrupole moment Q (Stone, IAEA, INDC(NDS)-0833, 2021). A site's number counts its element's sites in the structure's order."], "caution": "Some of these results are doubtful; see the notes after them.", "structure": {"cell": {"a": 2.791, "c": 22.065}, "sites": [["Zn", "1a", 0, 0, 0], ["Zn", "1a", 0, 0, 0.3315], ["Zn", "1b", "1/3", "2/3", 0.6566], ["Ga", "1a", 0, 0, 0.5479], ["Ga", "1a", 0, 0, 0.767], ["Ga", "1b", "1/3", "2/3", 0.1052], ["Ga", "1b", "1/3", "2/3", 0.89], ["Al", "1b", "1/3", "2/3", 0.2282], ["Al", "1b", "1/3", "2/3", 0.4357]], "relaxed_in": "r²SCAN", "starting_structure": "a calculated one from the Alexandria database"}, "values": {"sites": {"Zn1": {"Vzz_1e21_V_per_m2": 0.97, "asymmetry": 0.0, "isotope": "67Zn", "quadrupole_coupling_size_MHz": 2.86, "highest_NQR_line_MHz": 0.857}, "Zn2": {"Vzz_1e21_V_per_m2": -0.96, "asymmetry": 0.0, "isotope": "67Zn", "quadrupole_coupling_size_MHz": 2.83, "highest_NQR_line_MHz": 0.85}, "Zn3": {"Vzz_1e21_V_per_m2": 1.58, "asymmetry": 0.0, "isotope": "67Zn", "quadrupole_coupling_size_MHz": 4.67, "highest_NQR_line_MHz": 1.4}, "Ga1": {"Vzz_1e21_V_per_m2": null}, "Ga2": {"Vzz_1e21_V_per_m2": 3.12, "asymmetry": 0.0, "isotope": "69Ga", "quadrupole_coupling_size_MHz": 12.9, "highest_NQR_line_MHz": 6.45}, "Ga3": {"Vzz_1e21_V_per_m2": -1.39, "asymmetry": 0.0, "isotope": "69Ga", "quadrupole_coupling_size_MHz": 5.74, "highest_NQR_line_MHz": 2.87}, "Ga4": {"Vzz_1e21_V_per_m2": 2.8, "asymmetry": 0.0, "isotope": "69Ga", "quadrupole_coupling_size_MHz": 11.6, "highest_NQR_line_MHz": 5.8}, "Al1": {"Vzz_1e21_V_per_m2": 0.6, "asymmetry": 0.0, "Vzz_axis": "along c (towards a neighbouring Ga)", "isotope": "27Al", "quadrupole_coupling_size_MHz": 2.13, "highest_NQR_line_MHz": 0.638}, "Al2": {"Vzz_1e21_V_per_m2": 1.41, "asymmetry": 0.0, "Vzz_axis": "along c", "isotope": "27Al", "quadrupole_coupling_size_MHz": 4.98, "highest_NQR_line_MHz": 1.49}}}, "ground_state": {"method": "r²SCAN", "program": "dft", "energy_above_hull_meV_per_atom": 126, "magnetic_order": "none"}, "notes_on_the_results": {"notes": ["In 10²¹ V/m², Vzz comes out as +0.29 (asymmetry 0.00) at Ga1. That isn't given as a value, since it changes much with the k-points.", "By Löwdin's projections, Al1's p orbital along the axis of Vzz holds 0.87 electrons, and the two across it 0.72 each on average; Al2's p orbital along the axis of Vzz holds 0.80 electrons, and the two across it 0.73 each on average. These counts move charge from anions to cations, so they compare only between sites with like neighbours, and to about 0.03 electron. In our tests an imbalance of under 0.2 electron followed the gradient poorly.", "At Zn1, Zn2, Zn3, Ga2, Ga3 and Ga4, a coarser mesh of k-points may change the gradient by up to a quarter, or by 0.04 × 10²¹ V/m² where it is small."]}, "run_times": {"this_property": ["r²SCAN single point with electric field gradients, 2 runs (9 atoms): 14 s (1,521 k-points) and 28 s (3,364 k-points) on 16 vCPUs (Intel Xeon).", "r²SCAN single point (9 atoms, 900 k-points): 28 s on 4 vCPUs (AMD EPYC).", "Together these used 13 vCPU-minutes."]}}